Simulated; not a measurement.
{"material": "amorphous SiO₂/largely crystalline HfO₂ with an oxide layer of 50% Tb and 50% W", "family": "dipole layers between amorphous silica and largely crystalline hafnia", "design": {"dopant": "W", "codopant": "Tb", "share": 50}, "added_cations_1e14_per_cm2": {"Tb": 3.63, "W": 3.63}, "method": "Learned potentials made this structure. NEP89 quenched the two films, and PET-MAD relaxed them, and then, with every mass set to 25 u, melted the middle of the stack at 5000 K, held it at 3200 K for 4.5 ps, cooled it to 1400 K in 9 ps and then to 100 K, and relaxed it. r²SCAN in our DFT code at 500 eV (PAW, Γ point, dipole correction) then relaxed it for up to 12 steps, towards 0.12 eV/Å. Atoms tagged 0 stayed where the potentials put them, and those tagged 2 moved as one body. The undoped stacks' and crystalline oxides' values were calculated beforehand in our DFT code, with the same PAW files. A threshold shift is the vacuum step of a blank, which is the same stack with a layer of HfO₂, less this stack's. The learned potential is poor for open 4f shells, so it melted Y in place of Tb, and only the DFT relaxation tells the two apart. There Tb is trivalent, with its 4f electrons held in the core, so their levels are left out of the gap.", "check_against_measurements": "This method missed its check: for six elements, differences between mean shifts were 0.32 V off, where 0.25 was allowed and predicting no change gives 0.44. That supports a large change's direction, and not its size. The other quantities are unchecked. No measured shift was compared for Tb. No measured shift was compared for W.", "limits": "There is no silicon channel, gate metal or fixed charge, and the layer was put at the interface by hand. The potentials have no explicit long-range electrostatics. PET-MAD's energies favour large dipoles more than r²SCAN's do, so it probably exaggerates differences between layers. The slab's free faces can set its gap. The melt's height is fixed by an assumed volume for each oxide, which the added thickness mostly repeats.", "note": "This is one small glass. Its step scatters from glass to glass by 0.6 to 1.2 V, depending on the layer, so only the mean of many is a prediction. A state's shares are as our DFT code divides it among the atoms, and another division would give other shares.", "caution": "Some of these results are doubtful; see the notes after them.", "zero_of_the_shifts": "The blank only adds HfO₂ to HfO₂, which should shift nothing, yet its vacuum step lies 0.26 ± 0.05 V from that of the stack with no layer, for an unknown cause. So the zero of these shifts is unsure by about that much, and those from the blank were mostly more negative than the measured ones. This layer's mean shift is negative from the blank and positive from the stack with no layer, so the calculation doesn't show which way it moves a threshold.", "threshold_shift_of_all_cells_V": {"mean": -0.208, "standard_error": 0.063, "cells": 125, "mean_from_the_stack_with_no_layer": 0.048}, "r2SCAN": {"vacuum_step_hafnia_less_silica_eV": -1.107, "slab_gap_eV": 3.252, "highest_filled_state_shares": {"Si": 0.03, "O": 0.96, "Hf": 0.0, "W": 0.0, "Tb": 0.01}, "lowest_empty_state_shares": {"Si": 0.0, "O": 0.42, "Hf": 0.02, "W": 0.54, "Tb": 0.02}, "threshold_shift_V": -0.289, "largest_force_left_eV_per_angstrom": 0.093, "dopants": {"Tb": {"effective_coordination_number": 5.3, "oxygen_bond_angstrom": 2.284, "share_of_its_oxygens_on_Si": 0.29, "share_of_its_oxygens_on_Hf": 0.38}, "W": {"effective_coordination_number": 4.12, "oxygen_bond_angstrom": 1.8, "share_of_its_oxygens_on_Si": 0.0, "share_of_its_oxygens_on_Hf": 0.41}}, "Si_O_Si_bridges": 46, "oxygens_on_one_Si": 4, "O_O_bonds": 0}, "structure_from_the_learned_potentials": {"cell_angstrom": [10.5, 10.5, 30.0], "elements": "Si O O Si O O O O O O O O O O Si O O O O Si O Si O Si O O O Si O O Si O Si Si O O O O O Si O O Si Si Si Si Si O O O O O O Si Si O O O Si Si Si Si O O O O O O Si Si O O O O Hf O O Hf Hf O O Hf O O O O O Hf Hf O O Hf Hf O O Hf O O O O O Hf O O O Hf Hf Hf O O Hf O O O Hf O O O O O O O O Hf O Hf Hf Hf Hf O O O O O O O O Hf Hf Hf Hf O O O O O O W O Tb Tb O O W W O O O O O Tb Tb O O O O W O O O", "tags": "10011111001101001000000010101101100110010001010000011001001111001111100122122122222111111222112121112121222112121222112211221121211122121222111111111111111111111111111111", "positions_angstrom": [[5.49, 5.207, 9.993], [6.033, 1.217, 6.352], [3.886, 8.082, 8.668], [3.126, 4.277, 12.059], [1.388, 0.972, 12.007], [3.324, 5.009, 13.489], [10.297, 0.39, 9.872], [6.722, 4.198, 10.338], [4.447, 2.524, 8.079], [1.002, 2.716, 5.316], [3.443, 2.704, 12.467], [7.675, 2.093, 11.298], [8.086, 0.843, 8.038], [1.464, 7.77, 9.79], [3.244, 1.565, 8.608], [6.092, 9.52, 7.884], [1.544, 4.284, 11.624], [9.304, 9.105, 8.087], [6.905, 5.936, 6.081], [1.547, 9.244, 5.919], [5.449, 5.414, 8.331], [9.769, 4.477, 8.548], [0.288, 3.91, 7.448], [2.596, 6.413, 6.042], [6.575, 0.04, 12.48], [10.462, 9.365, 5.64], [7.95, 10.088, 10.3], [6.982, 0.121, 7.054], [5.657, 5.925, 13.517], [4.101, 4.694, 10.768], [2.14, 1.703, 5.93], [9.232, 4.286, 11.649], [6.309, 6.868, 12.37], [4.805, 9.402, 8.855], [7.857, 9.764, 5.986], [8.943, 3.297, 9.283], [3.48, 3.042, 16.402], [8.753, 5.523, 7.858], [1.642, 5.239, 5.444], [2.934, 1.362, 11.717], [5.622, 3.816, 6.18], [9.032, 7.354, 6.023], [8.516, 5.862, 6.294], [7.863, 0.53, 11.623], [4.952, 2.414, 6.528], [0.13, 0.111, 11.48], [9.152, 8.893, 6.452], [4.192, 6.049, 6.023], [2.104, 0.169, 5.378], [2.278, 7.878, 5.337], [9.487, 4.816, 5.433], [2.933, 1.789, 10.152], [0.402, 9.055, 11.753], [5.515, 5.344, 6.695], [2.284, 7.912, 8.42], [5.333, 9.587, 10.339], [2.138, 6.531, 7.597], [2.01, 1.713, 7.566], [8.96, 10.374, 9.05], [1.258, 7.746, 11.392], [0.16, 5.016, 11.248], [8.124, 3.497, 10.67], [3.814, 0.082, 8.446], [1.738, 9.137, 7.523], [0.133, 5.247, 9.662], [9.299, 0.44, 12.364], [5.946, 6.539, 10.792], [3.9, 0.129, 12.178], [5.248, 9.751, 11.919], [0.465, 4.179, 5.858], [3.65, 2.209, 5.581], [5.329, 8.25, 12.53], [7.217, 10.177, 24.618], [1.969, 3.166, 24.636], [7.356, 8.392, 20.514], [1.969, 10.17, 24.623], [4.413, 6.663, 24.684], [10.03, 10.197, 19.448], [5.842, 3.166, 23.144], [9.657, 3.17, 24.682], [7.217, 3.173, 24.612], [0.596, 10.171, 23.152], [9.658, 6.673, 24.675], [0.702, 5.01, 19.111], [8.541, 10.248, 20.803], [6.032, 10.03, 21.016], [8.904, 8.491, 19.113], [0.854, 5.192, 16.767], [7.144, 4.919, 20.585], [1.969, 6.673, 24.634], [4.413, 3.161, 24.679], [0.599, 3.172, 23.161], [2.13, 4.906, 20.615], [6.161, 3.185, 21.071], [9.982, 4.921, 22.866], [4.969, 10.205, 19.21], [2.005, 8.418, 22.672], [3.228, 3.324, 20.408], [3.433, 8.611, 18.447], [3.418, 10.174, 20.637], [7.254, 8.42, 22.667], [2.391, 8.405, 20.554], [9.98, 8.422, 22.86], [0.949, 3.145, 17.259], [2.008, 4.923, 22.679], [8.512, 8.421, 24.249], [3.261, 1.413, 24.257], [7.48, 1.558, 20.473], [6.662, 5.294, 18.612], [7.255, 4.928, 22.663], [2.344, 1.501, 20.578], [4.412, 10.163, 24.682], [3.296, 6.529, 20.177], [9.658, 10.171, 24.675], [8.508, 1.421, 24.246], [7.252, 1.422, 22.66], [7.056, 3.675, 15.779], [6.066, 6.675, 21.017], [9.981, 1.424, 22.862], [4.725, 1.414, 22.86], [0.862, 10.244, 21.029], [0.303, 5.39, 14.962], [4.731, 4.917, 22.869], [3.261, 8.413, 24.258], [5.49, 5.606, 16.474], [1.867, 8.165, 17.136], [8.509, 4.921, 24.249], [10.158, 3.088, 19.1], [5.843, 10.167, 23.149], [0.738, 3.096, 20.95], [10.349, 9.867, 17.223], [0.967, 8.523, 19.169], [2.005, 1.426, 22.672], [4.729, 8.415, 22.866], [3.526, 1.347, 18.716], [7.218, 6.672, 24.628], [2.6, 6.224, 17.191], [0.599, 6.672, 23.157], [5.848, 6.667, 23.154], [3.264, 4.914, 24.262], [10.142, 6.876, 19.374], [0.866, 6.774, 21.046], [9.831, 8.887, 14.607], [2.308, 8.203, 15.297], [9.03, 1.404, 18.923], [1.068, 1.405, 18.977], [2.616, 7.603, 12.164], [5.758, 0.175, 15.477], [9.052, 4.501, 17.623], [4.939, 4.087, 14.899], [9.44, 6.796, 14.027], [5.074, 0.058, 17.065], [0.105, 6.981, 17.326], [7.392, 5.059, 16.825], [9.474, 10.233, 15.695], [10.115, 1.18, 15.079], [2.205, 0.506, 16.4], [7.608, 10.413, 15.746], [6.264, 1.186, 19.05], [6.046, 8.452, 18.934], [3.695, 7.305, 13.926], [4.73, 6.695, 18.422], [8.076, 6.356, 15.832], [5.321, 1.724, 14.754], [4.962, 9.342, 14.69], [7.85, 7.127, 12.641], [2.441, 1.919, 17.344], [8.563, 3.456, 20.275], [8.574, 6.428, 20.502], [0.211, 6.521, 11.918]]}, "structure_after_r2SCAN": {"cell_angstrom": [10.5, 10.5, 30.0], "elements": "Si O O Si O O O O O O O O O O Si O O O O Si O Si O Si O O O Si O O Si O Si Si O O O O O Si O O Si Si Si Si Si O O O O O O Si Si O O O Si Si Si Si O O O O O O Si Si O O O O Hf O O Hf Hf O O Hf O O O O O Hf Hf O O Hf Hf O O Hf O O O O O Hf O O O Hf Hf Hf O O Hf O O O Hf O O O O O O O O Hf O Hf Hf Hf Hf O O O O O O O O Hf Hf Hf Hf O O O O O O W O Tb Tb O O W W O O O O O Tb Tb O O O O W O O O", "tags": "10011111001101001000000010101101100110010001010000011001001111001111100122122122222111111222112121112121222112121222112211221121211122121222111111111111111111111111111111", "positions_angstrom": [[5.462, 5.312, 9.984], [6.033, 1.217, 6.352], [3.886, 8.082, 8.668], [3.082, 4.436, 12.032], [1.337, 1.049, 11.993], [3.316, 5.239, 13.411], [10.286, 0.415, 9.853], [6.697, 4.334, 10.393], [4.447, 2.524, 8.079], [1.002, 2.716, 5.316], [3.355, 2.853, 12.423], [7.593, 2.169, 11.239], [8.086, 0.843, 8.038], [1.44, 7.848, 9.775], [3.244, 1.565, 8.608], [6.092, 9.52, 7.884], [1.498, 4.428, 11.638], [9.304, 9.105, 8.087], [6.905, 5.936, 6.081], [1.547, 9.244, 5.919], [5.449, 5.414, 8.331], [9.769, 4.477, 8.548], [0.288, 3.91, 7.448], [2.596, 6.413, 6.042], [6.529, 0.149, 12.45], [10.462, 9.365, 5.64], [7.932, 10.123, 10.285], [6.982, 0.121, 7.054], [5.753, 6.008, 13.311], [4.062, 4.821, 10.737], [2.14, 1.703, 5.93], [9.19, 4.358, 11.633], [6.282, 7.062, 12.228], [4.805, 9.402, 8.855], [7.857, 9.764, 5.986], [8.9, 3.329, 9.281], [3.347, 3.741, 16.193], [8.753, 5.523, 7.858], [1.642, 5.239, 5.444], [2.871, 1.491, 11.706], [5.622, 3.816, 6.18], [9.032, 7.354, 6.023], [8.516, 5.862, 6.294], [7.806, 0.615, 11.563], [4.952, 2.414, 6.528], [0.085, 0.188, 11.468], [9.152, 8.893, 6.452], [4.192, 6.049, 6.023], [2.104, 0.169, 5.378], [2.278, 7.878, 5.337], [9.487, 4.816, 5.433], [2.884, 1.843, 10.127], [0.299, 9.115, 11.771], [5.515, 5.344, 6.695], [2.284, 7.912, 8.42], [5.31, 9.662, 10.338], [2.138, 6.531, 7.597], [2.01, 1.713, 7.566], [8.955, 10.377, 9.042], [1.207, 7.834, 11.363], [0.102, 5.107, 11.239], [8.081, 3.582, 10.662], [3.814, 0.082, 8.446], [1.738, 9.137, 7.523], [0.129, 5.263, 9.643], [9.241, 0.56, 12.311], [5.895, 6.716, 10.662], [3.855, 0.272, 12.148], [5.182, 9.872, 11.912], [0.465, 4.179, 5.858], [3.65, 2.209, 5.581], [5.22, 8.362, 12.508], [7.057, 10.938, 24.302], [1.809, 3.927, 24.319], [7.252, 9.134, 20.195], [1.81, 10.931, 24.307], [4.253, 7.424, 24.368], [9.885, 10.943, 19.138], [5.682, 3.927, 22.828], [9.497, 3.93, 24.365], [7.057, 3.934, 24.295], [0.437, 10.932, 22.836], [9.498, 7.434, 24.359], [0.671, 5.751, 18.771], [8.393, 10.974, 20.482], [5.899, 10.797, 20.707], [8.79, 9.219, 18.782], [0.898, 5.881, 16.485], [7.037, 5.664, 20.287], [1.809, 7.434, 24.318], [4.253, 3.922, 24.363], [0.439, 3.933, 22.844], [2.009, 5.642, 20.318], [6.017, 3.947, 20.75], [9.822, 5.681, 22.55], [4.835, 10.948, 18.934], [1.845, 9.179, 22.356], [3.091, 4.054, 20.074], [3.325, 9.344, 18.208], [3.275, 10.923, 20.368], [7.094, 9.181, 22.351], [2.229, 9.164, 20.246], [9.82, 9.183, 22.544], [0.773, 3.84, 16.935], [1.848, 5.684, 22.363], [8.352, 9.182, 23.933], [3.101, 2.174, 23.941], [7.321, 2.306, 20.158], [6.569, 6.054, 18.329], [7.095, 5.689, 22.346], [2.209, 2.24, 20.28], [4.252, 10.924, 24.366], [3.145, 7.28, 19.906], [9.498, 10.932, 24.358], [8.348, 2.182, 23.93], [7.092, 2.182, 22.344], [7.105, 4.269, 15.664], [5.904, 7.42, 20.664], [9.821, 2.185, 22.546], [4.566, 2.175, 22.544], [0.72, 10.985, 20.708], [0.376, 6.068, 14.684], [4.571, 5.678, 22.553], [3.101, 9.174, 23.941], [5.442, 6.249, 16.16], [1.831, 8.867, 16.838], [8.349, 5.681, 23.933], [10.006, 3.863, 18.809], [5.683, 10.928, 22.833], [0.601, 3.874, 20.648], [10.214, 10.721, 16.979], [0.834, 9.258, 18.827], [1.845, 2.186, 22.356], [4.569, 9.175, 22.55], [3.365, 2.017, 18.406], [7.059, 7.433, 24.312], [2.636, 6.951, 16.825], [0.44, 7.432, 22.841], [5.688, 7.428, 22.838], [3.104, 5.675, 23.946], [10.011, 7.591, 19.019], [0.698, 7.521, 20.717], [9.905, 9.524, 14.46], [2.291, 8.92, 15.011], [8.895, 2.172, 18.661], [0.937, 2.168, 18.677], [2.537, 7.725, 12.177], [5.7, 0.628, 15.219], [8.967, 5.338, 17.465], [4.998, 4.439, 14.727], [9.461, 7.462, 13.786], [4.981, 0.672, 16.788], [0.102, 7.682, 16.98], [7.304, 5.781, 16.553], [9.417, 10.936, 15.398], [9.985, 1.885, 14.711], [2.069, 1.217, 16.067], [7.545, 10.944, 15.483], [6.101, 1.954, 18.731], [5.953, 9.214, 18.628], [3.618, 7.564, 13.984], [4.676, 7.421, 18.245], [8.024, 7.029, 15.519], [5.306, 2.152, 14.418], [4.962, 9.7, 14.537], [7.788, 7.516, 12.434], [2.26, 2.605, 17.058], [8.437, 4.207, 20.011], [8.449, 7.194, 20.196], [0.121, 6.642, 11.813]]}, "notes_on_the_results": {"known_limit": "Where our DFT code holds a lanthanide's 4f shell in the core, it uses pslibrary's PAW files with an added f projector. That projector was set by agreement with VASP, so a repeat in VASP isn't wholly independent. "}, "run_times": ["melt and quench of 2 cells with the learned potential PET-MAD, 64 runs (170 atoms): 2,822 to 5,839 s each on 4 vCPUs (AMD EPYC, Intel Xeon).", "r²SCAN relaxation in our DFT code, 128 runs (170 atoms): 163 to 1,241 s each on 16 vCPUs (AMD EPYC, Intel Xeon).", "HSE06 single point in our DFT code, 3 runs (170 atoms): 606 to 1,069 s each on 16 vCPUs (AMD EPYC, Intel Xeon)."]}